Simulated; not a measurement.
{"formula": "HfCoSn", "space_group": "P-62m", "property": "altermagnetism and spin splitting", "method": {"name": "r²SCAN", "program": "dft", "known_error": "Its classing of a given order agreed with a second analysis for all 137 antiferromagnets in our tests, and r²SCAN overstated the largest splitting by 40% in the one metal that we set against photoemission (Yang et al., arXiv:2405.12575)."}, "notes": ["The remaining notes are on the crystal's structure and ground state.", "r²SCAN puts the magnetic metals Cr, Fe and Co too low in energy beside many of their compounds, so one that has been made can seem unstable, most of all where that element is among its competing phases.", "r²SCAN can give a metal moments that are too large, or that the real one lacks, and can choose the wrong order."], "values": {"is_altermagnet": true, "largest_spin_moment_within_a_sphere_μB": 1.24, "wave_type": "i", "mean_splitting_in_the_top_1_eV_of_filled_states_eV": 0.01, "mean_splitting_in_the_bottom_1_eV_of_empty_states_eV": 0.016, "largest_splitting_in_those_filled_states_eV": 0.09, "largest_spin_polarisation_of_a_current_percent": 0, "is_clearly_below_other_sorts_of_order": null, "best_other_order_less_best_altermagnet_meV_per_magnetic_atom": 24}, "structure": {"cell": {"a": 7.11, "c": 3.543}, "sites": [["Hf", "3f", 0.3942, 0, 0], ["Co", "1a", 0, 0, 0], ["Co", "2d", "1/3", "2/3", 0.5], ["Sn", "3g", 0.7349, 0, 0.5]], "relaxed_in": "r²SCAN", "starting_structure": "a calculated one from the Alexandria database"}, "ground_state": {"method": "r²SCAN", "program": "dft", "energy_above_hull_meV_per_atom": 13, "magnetic_order": "antiferromagnetic"}, "notes_on_the_results": {"notes": ["In the calculated order, spins are parallel out to 3.54 Å, and opposed in all of the Co2–Co2 pairs at 4.10 Å and in all at 5.42 Å. An element's sites are numbered as they come in the structure. The real crystal's pattern can be another.", "It is an altermagnet, of i-wave type. No translation or inversion takes one spin's atoms to the other's, but a twofold rotation does. So the two spins' bands are split, with a sign that changes across six surfaces through Γ. Of the orders that were searched, the best that isn't an altermagnet lies 24 meV per magnetic atom higher. That compares the best order of each sort on the structure and k-points of the search's rougher runs, and so leaves out what each gains by relaxing. An order that alternates from cell to cell is no altermagnet. For each of the 3 distinct ways to double the cell, the one that is most like this order was also run, with no atom moved from this order's own relaxed structure. The lowest of those, which alternates across the (100) planes, lies 26 meV per magnetic atom higher. The energy that is given for the best other order counts the lowest of the doubled cells too.", "The splittings leave out spin–orbit coupling, and are between each band and the same band of the other spin at its k-point. A mean splitting is over a mesh of 1,009 k-points that is skewed to keep off the planes where symmetry allows no splitting. The largest splitting found in the top 1 eV of the filled states is 0.090 eV, between −0.97 and −0.88 eV from the Fermi level, at a point near k = (0.3, 0.09, 0.41). Bands are paired in order of energy, which understates a splitting where they cross. By its symmetry, a current is unpolarised in every direction. Here k is in the reciprocal axes of the conventional cell."]}, "run_times": {"this_property": ["r²SCAN single point with band energies (9 atoms, 686 k-points, bands at 504 k-points, spin-polarised): 59 s on 16 vCPUs (AMD EPYC).", "r²SCAN single point (9 atoms, 432 k-points, spin-polarised): 65 s on 4 vCPUs (Intel Xeon).", "r²SCAN single point, 5 runs (18 atoms, spin-polarised): from 33 s (6×6×6 k-mesh) to 2.4 min (216 k-points) on 16 vCPUs, summing to 5.7 min.", "Together these used 1.8 vCPU-hours."]}}